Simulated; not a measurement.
{"material": "amorphous Ta₂O₅", "defect": "S in place of O", "method": "These results are calculated by density functional theory, in the hybrid HSE06 unless a key names another functional. The film is modelled by 6 periodic cells, with no surface, which were chosen from 8 for a low energy and a wide gap. First the learned potential PET-MAD-S 1.6 quenched them from the melt at about 70 K/ps, with springs to keep hot anions from pairing. r²SCAN then aged each by keeping whichever of over 100 local disturbances lowered it, and r²SCAN+rVV10 relaxed it to zero stress. Plain r²SCAN then relaxed its atoms once more. Each site is a random O atom of a cell. The film only relaxes about the defect, and isn't melted or annealed with it, so an impurity that was there during growth may be bonded otherwise. Our plane-wave PAW DFT code relaxed each charge at fixed volume and spin, first in r²SCAN (500 eV) from distorted starts and from the neighbouring charges' structures, and then in HSE06 (450 eV) from the best of those, at Γ. Spin–orbit coupling and zero-point motion are left out. Charged cells have Kumagai and Oba's correction, and vertical levels that of Gake et al., both in our own code, with the film's dielectric constants from perturbation theory in r²SCAN, at Γ in one to three of its cells.", "known_error": "In our tests, mostly on vacancies, H and main-group guests in oxides and nitrides, a site's thermodynamic level in HSE06 moved by 0.05 eV in VASP at the same structures (root mean square), by 0.2 in a cell four times as large, and by 0.2 with 60% more starts, which moved a mean of six sites by 0.1. Most hardly moved, and a few by 1 eV or more. Those starts moved HSE06's vertical levels by 0.4 eV, and formation energies in both HSE06 and r²SCAN by 0.2, apart from two sites in Si₃N₄. Where we compared them, HSE06's gaps of such cells lay from about 1.5 eV under measured ones (SiO₂ and AlN) to about 1 over (Nb₂O₅), so whether a level near an edge is in a real film's gap isn't settled.", "check_against_measurements": "In HSE06, eleven vertical levels in amorphous oxides were 0.9 eV from measured absorption, photoemission and detrapping energies (root mean square), which misses our bar of 0.6, though an absorption also has the attraction that these leave out. The error in a change was 1.2 eV, against 2.1 for predicting none. HSE06's thermodynamic levels in two silicate glasses failed against redox potentials in melts: under 80% of pairs were in order, and changes were worse than predicting none. A melt compensates each charge and these cells don't, and the errors follow the defect's charge, by about 1 eV for each unit.", "definitions": "A level is the Fermi level at which two relaxed charges are equal in energy, whatever barrier lies between them. A vertical level keeps the atoms of its first charge, and has no attraction between electron and hole. Each method's edges are its own highest filled and lowest empty levels of the same cell with nothing added. They can be tail states, and they and the film's own traps can lie on the miscoordinated atoms that a fast quench leaves. U is the level at which a charge gains an electron less that at which it loses one. It is given only at sites where every carrier is on or beside the defect, so its mean needn't be the difference of the mean levels. A carrier counts as spread if under about half of it lies in a sphere of 15 atoms' volume. So small a cell can't hold a shallow, hydrogen-like state. A state with no unpaired electron is spin-restricted. Each method has its own state of each charge, which is the lowest that it found, except that one with a spread carrier has to be 0.7 eV lower to count, and one with a carrier trapped elsewhere 0.5 eV. Charges that weren't tried can be lower, as the film itself can trap further carriers. A bond is any contact within 0.45 Å of the covalent radii's sum that no third atom bridges at over 80°. Formation energies have the Fermi level at the method's own valence edge, and exchange atoms with orthorhombic S₈ and O₂ molecules. They leave out what the glass itself gained, where undoing the defect shows a gain. An atom's spin or share is that in its Voronoi cell.", "charges_tried": ["+2", "+1", "0", "−1"], "site": "6 of 6", "place_angstrom": [8.71, 3.28, 3.51], "bonds_of_the_O_that_was_there_in_r2scan": "Ta at 1.88, Ta at 1.95 Å", "the_host_cells_atoms_by_number_of_bonds_in_r2scan": {"O": {"2": 54, "3": 21}, "Ta": {"4": 1, "5": 9, "6": 18, "7": 2}}, "structure_before_relaxing_made_from_the_r2scan_host": {"lattice_angstrom": [[11.771, -0.259, -0.158], [-0.258, 11.714, 0.072], [-0.147, 0.063, 10.835]], "positions_angstrom": {"O1": [6.88, 5.65, 2.78], "O2": [3.8, 0.93, 8.19], "O3": [10.75, 1.14, 3.87], "O4": [6.19, 8.53, 7.12], "O5": [8.62, 11.17, 3.33], "O6": [0.07, 5.25, 7.31], "O7": [11.25, 5.93, 4.68], "O8": [5.7, 2.17, 9.89], "O9": [7.59, 6.25, 7.73], "O10": [4.79, 5.9, 7.98], "O11": [0.36, 3.97, 9.86], "O12": [8.88, 4.71, 0.42], "O13": [8.34, 9.63, 6.53], "O14": [4.68, 4.22, 3.54], "O15": [10.03, 8.7, 3.91], "O16": [6.92, 3.32, 1.42], "O17": [3.72, 3.0, 0.75], "O18": [0.02, 7.33, 10.18], "O19": [7.99, 8.76, 2.0], "O20": [2.47, 4.02, 6.28], "O21": [2.38, 10.32, 9.46], "O22": [5.54, 10.63, 3.24], "O23": [1.29, 1.76, 7.26], "O24": [2.24, 11.01, 6.67], "O25": [1.93, 5.25, 3.95], "O26": [4.18, 1.75, 5.39], "O27": [5.2, 10.63, 8.81], "O28": [0.22, 9.36, 5.98], "O29": [5.91, 9.42, 0.52], "O30": [2.63, 3.12, 8.89], "O31": [11.24, 0.87, 9.79], "O32": [4.19, 6.58, 5.5], "O33": [7.0, 7.18, 4.82], "O34": [10.67, 11.43, 1.7], "O35": [6.95, 1.12, 4.34], "O36": [3.32, 9.97, 1.47], "O37": [2.08, 2.46, 3.25], "O38": [4.24, 0.28, 0.14], "O39": [1.94, 1.11, 10.06], "O40": [7.75, 3.27, 7.35], "O41": [1.88, 0.48, 1.67], "O42": [-0.07, 3.37, 5.35], "O43": [5.27, 11.01, 6.23], "O44": [9.28, 1.61, 5.73], "O45": [8.77, 1.92, 9.84], "O46": [9.37, 9.86, 0.3], "O47": [9.12, 7.62, 10.1], "O48": [10.74, 8.2, 1.55], "O49": [4.25, 6.86, 3.08], "O50": [7.81, 0.35, 7.66], "O51": [9.7, 5.87, 2.59], "O52": [6.9, 6.97, 10.6], "O53": [10.74, 9.3, 8.57], "O54": [1.86, 6.74, 6.01], "O55": [1.03, 7.52, 3.08], "O56": [8.87, 1.57, 1.63], "O57": [0.51, 10.06, 0.28], "O58": [6.21, 4.84, 5.71], "O59": [0.43, 10.75, 3.52], "O60": [9.99, 5.4, 8.98], "O61": [2.64, 8.86, 4.65], "O62": [4.86, 3.24, 7.58], "O63": [4.79, 1.31, 2.74], "O64": [1.16, 0.84, 4.98], "O65": [9.68, 7.58, 6.49], "O66": [11.65, 2.16, 1.5], "O67": [6.76, 0.35, 0.83], "O68": [10.55, 11.29, 6.5], "O69": [6.91, 4.48, 9.39], "O70": [3.49, 8.67, 7.61], "O71": [2.02, 6.32, 8.67], "O72": [3.15, 11.3, 4.21], "O73": [10.78, 2.15, 7.67], "O74": [7.52, 9.66, 9.23], "Ta75": [7.51, 8.73, 10.9], "Ta76": [8.28, 4.61, 2.24], "Ta77": [7.33, 2.0, 0.21], "Ta78": [5.55, 5.86, 4.2], "Ta79": [9.51, 9.79, 2.37], "Ta80": [8.82, 1.89, 7.7], "Ta81": [6.67, 10.31, 7.66], "Ta82": [0.74, 2.27, 9.05], "Ta83": [7.74, 7.66, 6.42], "Ta84": [3.79, 2.84, 2.63], "Ta85": [1.61, 10.39, 4.97], "Ta86": [8.26, 5.8, 9.72], "Ta87": [5.14, 0.19, 4.53], "Ta88": [2.67, 7.04, 4.08], "Ta89": [10.46, 1.18, 0.57], "Ta90": [0.7, 1.01, 3.05], "Ta91": [11.39, 1.3, 5.82], "Ta92": [3.27, 2.45, 6.86], "Ta93": [0.82, 4.99, 5.5], "Ta94": [3.26, 6.86, 7.36], "Ta95": [0.15, 5.69, 9.08], "Ta96": [8.71, 1.35, 3.82], "Ta97": [3.45, 10.6, 8.03], "Ta98": [10.39, 9.36, 6.75], "Ta99": [3.81, 2.0, 9.96], "Ta100": [5.1, 10.8, 1.44], "Ta101": [10.8, 8.6, 10.43], "Ta102": [10.94, 7.14, 3.25], "Ta103": [6.14, 4.61, 7.6], "Ta104": [2.13, 10.98, 0.42], "S105": [8.71, 3.28, 3.51]}}, "gap_in_hse06_ev": 4.88, "gap_in_r2scan_ev": 3.79, "levels": [{"charges": "+2/+1", "above_valence_edge_in_hse06_ev": 2.26, "below_conduction_edge_in_hse06_ev": 2.62, "above_valence_edge_in_r2scan_ev": 1.32}, {"charges": "+1/0", "above_valence_edge_in_hse06_ev": 1.88, "below_conduction_edge_in_hse06_ev": 3.0, "above_valence_edge_in_r2scan_ev": 1.07}, {"charges": "0/−1", "above_valence_edge_in_hse06_ev": 4.44, "below_conduction_edge_in_hse06_ev": 0.44, "above_valence_edge_in_r2scan_ev": 3.63, "notes_on_hse06": ["Here the spin changes on the atoms beside the S, and hardly on the S itself."]}, {"charges": "+2/0", "above_valence_edge_in_hse06_ev": 2.07, "below_conduction_edge_in_hse06_ev": 2.81, "above_valence_edge_in_r2scan_ev": 1.2}], "vertical_levels": [{"from_charge": "+1", "to_charge": "+2", "above_valence_edge_in_hse06_ev": 0.02, "below_conduction_edge_in_hse06_ev": 4.86}, {"from_charge": "+1", "to_charge": "0", "above_valence_edge_in_hse06_ev": 3.27, "below_conduction_edge_in_hse06_ev": 1.61}, {"from_charge": "0", "to_charge": "+1", "above_valence_edge_in_hse06_ev": 0.67, "below_conduction_edge_in_hse06_ev": 4.21}, {"from_charge": "−1", "to_charge": "0", "above_valence_edge_in_hse06_ev": 3.7, "below_conduction_edge_in_hse06_ev": 1.18}], "u_by_charge_in_hse06_ev": {"+1": -0.38, "0": 2.56}, "states_in_hse06": [{"charge": "+2", "unpaired_electrons": 0, "carriers": "on or beside the defect", "lowest_of_the_charges_tried_at_fermi_levels": "below 2.07 eV", "formation_energy_in_r2scan_ev": 0.84, "correction_included_in_hse06_ev": 0.34, "bonds_of_the_added_S": "O at 1.71, Ta at 2.60 Å", "new_bonds_between_anions": ["O16–S105 at 1.71 Å"], "other_minima": [{"uncorrected_energy_over_this_in_hse06_ev": 0.15, "unpaired_electrons": 0}, {"uncorrected_energy_over_this_in_hse06_ev": 0.93, "unpaired_electrons": 2}], "unpaired_electrons_tried_in_either_method": [0, 2], "starts": {"HSE06": 3, "r²SCAN": 17}, "largest_force_ev_per_angstrom": 0.023, "relaxed_positions_of_atoms_that_moved_over_0.15_angstrom": {"O1": [6.62, 5.95, 2.65], "O4": [6.26, 8.51, 7.34], "O5": [8.86, 10.92, 3.43], "O6": [-0.05, 5.34, 7.26], "O7": [11.22, 5.72, 4.48], "O8": [5.77, 2.44, 10.17], "O9": [7.75, 6.24, 7.66], "O10": [4.72, 5.96, 7.85], "O12": [8.4, 4.14, 0.16], "O14": [4.62, 4.36, 3.6], "O15": [10.29, 8.41, 3.8], "O16": [6.96, 3.27, 2.01], "O18": [-0.03, 7.3, 9.98], "O19": [8.28, 8.78, 2.09], "O21": [2.39, 10.46, 9.37], "O22": [5.4, 10.66, 3.1], "O26": [4.14, 1.64, 5.53], "O29": [6.13, 9.21, 0.6], "O32": [4.12, 6.75, 5.45], "O33": [6.92, 7.36, 4.82], "O35": [7.03, 0.66, 4.44], "O36": [3.44, 9.85, 1.23], "O40": [7.76, 3.35, 7.56], "O41": [1.85, 0.28, 1.76], "O43": [5.09, 10.95, 6.34], "O45": [8.75, 1.76, 10.03], "O46": [9.54, 9.79, 0.31], "O47": [9.07, 7.65, 9.78], "O48": [10.78, 8.03, 1.37], "O51": [9.7, 5.68, 2.23], "O52": [7.56, 6.65, 11.25], "O53": [10.75, 9.46, 8.56], "O55": [1.05, 7.23, 2.79], "O56": [8.87, 1.5, 1.82], "O57": [0.61, 9.93, 0.25], "O58": [6.2, 5.03, 5.71], "O59": [0.09, 10.71, 3.54], "O60": [10.01, 5.14, 9.16], "O61": [2.3, 8.84, 4.46], "O63": [4.81, 1.52, 3.03], "O68": [10.4, 11.34, 6.4], "O69": [6.62, 4.97, 9.37], "O74": [7.58, 9.74, 9.42], "Ta75": [7.77, 8.67, 11.09], "Ta76": [8.0, 5.11, 1.77], "Ta77": [7.43, 2.06, 0.38], "Ta78": [5.5, 6.03, 4.2], "Ta79": [9.95, 9.72, 2.39], "Ta81": [6.7, 10.29, 7.91], "Ta84": [3.76, 2.95, 2.73], "Ta85": [1.47, 10.42, 4.94], "Ta86": [8.34, 5.8, 9.54], "Ta96": [8.72, 0.99, 3.82], "Ta100": [5.2, 10.67, 1.3], "Ta102": [11.01, 6.86, 3.03], "S105": [7.7, 3.37, 3.55]}}, {"charge": "+1", "unpaired_electrons": 1, "carriers": "on or beside the defect", "formation_energy_in_r2scan_ev": 2.17, "correction_included_in_hse06_ev": 0.11, "bonds_of_the_added_S": "Ta at 2.53, Ta at 2.64 Å", "atoms_with_most_spin": [{"atom": "S105", "spin": 0.89}], "unpaired_electrons_tried_in_either_method": [1], "starts": {"HSE06": 1, "r²SCAN": 17}, "largest_force_ev_per_angstrom": 0.019, "relaxed_positions_of_atoms_that_moved_over_0.15_angstrom": {"O1": [6.69, 5.89, 2.7], "O5": [8.8, 11.02, 3.43], "O7": [11.23, 5.77, 4.54], "O12": [8.96, 4.46, 0.18], "O15": [10.2, 8.51, 3.87], "O19": [8.26, 8.78, 2.15], "O29": [6.08, 9.23, 0.66], "O34": [10.63, 11.57, 1.62], "O35": [6.96, 0.94, 4.35], "O36": [3.37, 9.86, 1.3], "O41": [1.81, 0.32, 1.73], "O43": [5.06, 11.01, 6.3], "O45": [8.73, 1.88, 9.98], "O46": [9.49, 9.78, 0.36], "O47": [9.12, 7.63, 9.94], "O51": [9.67, 5.86, 2.31], "O52": [7.41, 6.65, 11.23], "O55": [1.04, 7.32, 2.91], "O56": [8.82, 1.57, 1.79], "O59": [0.06, 10.74, 3.52], "O61": [2.4, 8.9, 4.47], "O63": [4.77, 1.48, 2.92], "O69": [6.85, 4.67, 9.37], "O74": [7.53, 9.61, 9.45], "Ta75": [7.71, 8.61, 11.17], "Ta76": [8.04, 5.02, 1.8], "Ta79": [9.91, 9.79, 2.41], "Ta81": [6.72, 10.25, 7.95], "Ta85": [1.45, 10.43, 4.93], "Ta86": [8.41, 5.77, 9.61], "Ta89": [10.4, 1.35, 0.57], "Ta96": [8.69, 1.11, 3.8], "Ta100": [5.14, 10.66, 1.37], "Ta102": [10.98, 6.96, 3.13], "S105": [8.59, 3.74, 3.92]}}, {"charge": "0", "unpaired_electrons": 0, "lowest_of_the_charges_tried_at_fermi_levels": "above 2.07 eV and below 4.44 eV", "formation_energy_in_r2scan_ev": 3.24, "bonds_of_the_added_S": "Ta at 2.28, Ta at 2.46 Å", "unpaired_electrons_tried_in_either_method": [0], "starts": {"HSE06": 1, "r²SCAN": 10}, "largest_force_ev_per_angstrom": 0.036, "relaxed_positions_of_atoms_that_moved_over_0.15_angstrom": {"O1": [6.74, 5.84, 2.63], "O51": [9.63, 6.07, 2.39], "Ta76": [8.17, 4.82, 2.11], "Ta96": [8.7, 1.2, 3.86], "S105": [8.82, 3.65, 3.96]}}, {"charge": "−1", "unpaired_electrons": 1, "carriers": "on or beside the defect", "lowest_of_the_charges_tried_at_fermi_levels": "above 4.44 eV", "formation_energy_in_r2scan_ev": 6.87, "correction_included_in_hse06_ev": -0.02, "bonds_of_the_added_S": "Ta at 2.27, Ta at 2.46 Å", "atoms_with_most_spin": [{"atom": "Ta96", "spin": 0.62, "from_the_added_atom_angstrom": 2.5, "bonds": "O at 1.86, O at 2.02, O at 2.10, O at 2.13, O at 2.14, S at 2.46 Å"}], "unpaired_electrons_tried_in_either_method": [1], "starts": {"HSE06": 1, "r²SCAN": 8}, "largest_force_ev_per_angstrom": 0.024, "relaxed_positions_of_atoms_that_moved_over_0.15_angstrom": {"O1": [6.74, 5.83, 2.65], "O7": [11.24, 5.84, 4.54], "O35": [6.91, 0.99, 4.45], "O48": [10.88, 8.27, 1.51], "O51": [9.64, 6.07, 2.36], "Ta76": [8.17, 4.82, 2.14], "S105": [8.82, 3.69, 4.0]}}]}